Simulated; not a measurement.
{"formula": "NiCl2·4H2O", "space_group": "P2_1/c", "property": "electric field gradients and quadrupole couplings", "method": {"name": "r²SCAN+U+rVV10 (U = 2.4 eV on Ni)", "program": "our DFT code", "known_error": "In our tests on 74 crystals, none a known magnet or with a U, 83 quadrupole couplings lay typically 10% from the measured ones, but small ones can be far off, and in four salts with nearly degenerate d orbitals Fe's Mössbauer splittings were mostly 1.6 to 3 times too large."}, "notes": ["The gradients are for atoms at rest. Vzz is the tensor's principal value of largest size. A coupling is the size of eQVzz/h, for the isotope's tabulated quadrupole moment Q (Stone, IAEA, INDC(NDS)-0833, 2021). A site's number counts its element's sites in the structure's order.", "The gradient at Ni is less sure than the known error says. In our repeats of gradients over 0.3 × 10²¹ V/m² that passed our other checks, our DFT code's and VASP's sizes differed by over a quarter at 17 of 48 sites of Ni and 12 of 44 of Ir, against 4% of all others.", "The gradients are those of the magnetic state, whose order, uneven filling of the orbitals or slight distortion can give a site a gradient or an asymmetry that the structure's symmetry forbids. Where it makes a site's atoms differ, the largest is given. An NQR line leaves out the hyperfine field of that order, which would split it.", "Our tests had no ²H. Where water or a CH₃, NH₃ or NH₄ group turns, a measured coupling is an average, and can be far smaller.", "The remaining notes are on the crystal's structure and ground state.", "In our tests on oxides of divalent Mn or Ni, the gap in r²SCAN with a U was mostly too narrow, by up to 1.8 eV.", "r²SCAN+U+rVV10 can choose the wrong magnetic order, or give one to a crystal that really has none."], "values": {"sites": {"Ni": {"Vzz_1e21_V_per_m2": -0.87, "asymmetry": 0.46, "isotope": "61Ni", "quadrupole_coupling_size_MHz": 3.41, "highest_NQR_line_MHz": 1.76}, "O1": {"Vzz_1e21_V_per_m2": -12.0, "asymmetry": 0.79, "isotope": "17O", "quadrupole_coupling_size_MHz": 7.43, "highest_NQR_line_MHz": 2.03}, "O2": {"Vzz_1e21_V_per_m2": -15.8, "asymmetry": 0.62, "isotope": "17O", "quadrupole_coupling_size_MHz": 9.77, "highest_NQR_line_MHz": 2.75}, "O3": {"Vzz_1e21_V_per_m2": -15.9, "asymmetry": 0.61, "isotope": "17O", "quadrupole_coupling_size_MHz": 9.85, "highest_NQR_line_MHz": 2.78}, "O4": {"Vzz_1e21_V_per_m2": -12.2, "asymmetry": 0.77, "isotope": "17O", "quadrupole_coupling_size_MHz": 7.57, "highest_NQR_line_MHz": 2.08}, "H1": {"Vzz_1e21_V_per_m2": 3.45, "asymmetry": 0.1, "isotope": "2H", "quadrupole_coupling_size_MHz": 0.239, "highest_NQR_line_MHz": 0.185}, "H2": {"Vzz_1e21_V_per_m2": 3.87, "asymmetry": 0.13, "isotope": "2H", "quadrupole_coupling_size_MHz": 0.268, "highest_NQR_line_MHz": 0.209}, "H3": {"Vzz_1e21_V_per_m2": 3.5, "asymmetry": 0.1, "isotope": "2H", "quadrupole_coupling_size_MHz": 0.242, "highest_NQR_line_MHz": 0.188}, "H4": {"Vzz_1e21_V_per_m2": 3.73, "asymmetry": 0.13, "isotope": "2H", "quadrupole_coupling_size_MHz": 0.257, "highest_NQR_line_MHz": 0.201}, "H5": {"Vzz_1e21_V_per_m2": 3.3, "asymmetry": 0.12, "isotope": "2H", "quadrupole_coupling_size_MHz": 0.228, "highest_NQR_line_MHz": 0.178}, "H6": {"Vzz_1e21_V_per_m2": 4.0, "asymmetry": 0.12, "isotope": "2H", "quadrupole_coupling_size_MHz": 0.276, "highest_NQR_line_MHz": 0.216}, "H7": {"Vzz_1e21_V_per_m2": 3.45, "asymmetry": 0.1, "isotope": "2H", "quadrupole_coupling_size_MHz": 0.238, "highest_NQR_line_MHz": 0.185}, "H8": {"Vzz_1e21_V_per_m2": 3.5, "asymmetry": 0.15, "isotope": "2H", "quadrupole_coupling_size_MHz": 0.242, "highest_NQR_line_MHz": 0.19}, "Cl1": {"Vzz_1e21_V_per_m2": 7.2, "asymmetry": 0.39, "Vzz_axis": "towards a neighbouring Ni", "isotope": "35Cl", "quadrupole_coupling_size_MHz": 14.2, "highest_NQR_line_MHz": 7.29}, "Cl2": {"Vzz_1e21_V_per_m2": 5.98, "asymmetry": 0.43, "Vzz_axis": "towards a neighbouring Ni", "isotope": "35Cl", "quadrupole_coupling_size_MHz": 11.8, "highest_NQR_line_MHz": 6.08}}}, "structure": {"cell": {"a": 5.888, "b": 9.086, "c": 11.396, "beta": 110.08}, "sites": [["Ni", "4e", 0.249, 0.1683, 0.2397], ["O", "4e", 0.0301, 0.6176, 0.1939], ["O", "4e", 0.1688, 0.5233, 0.6395], ["O", "4e", 0.4834, 0.0354, 0.3712], ["O", "4e", 0.4878, 0.7274, 0.3331], ["H", "4e", 0.0056, 0.1576, 0.3907], ["H", "4e", -0.0064, 0.0613, 0.9011], ["H", "4e", 0.0382, 0.5111, 0.1811], ["H", "4e", 0.2821, 0.5715, 0.6065], ["H", "4e", 0.3254, 0.688, 0.288], ["H", "4e", 0.3759, 0.5668, 0.0598], ["H", "4e", 0.4721, 0.1947, 0.0799], ["H", "4e", 0.5037, 0.0696, 0.6447], ["Cl", "4e", 0.0285, 0.6929, 0.9287], ["Cl", "4e", 0.3528, 0.1339, 0.8863]], "relaxed_in": "r²SCAN+U+rVV10 (U = 2.4 eV on Ni)", "starting_structure": "a calculated one from the Materials Project"}, "ground_state": {"method": "r²SCAN+U+rVV10", "program": "our DFT code", "energy_above_hull_meV_per_atom": 0, "magnetic_order": "antiferromagnetic"}, "notes_on_the_results": {"notes": ["By Löwdin's projections, Cl1's p orbital along the axis of Vzz holds 1.81 electrons, and the two across it 1.92 each on average; Cl2's p orbital along the axis of Vzz holds 1.83 electrons, and the two across it 1.90 each on average. These counts move charge from anions to cations, so they compare only between sites with like neighbours, and to about 0.03 electron. In our tests an imbalance of under 0.2 electron followed the gradient poorly."]}, "run_times": {"this_property": ["Our DFT code, r²SCAN+U+rVV10 single point with electric field gradients (60 atoms, 72 k-points, spin-polarised): 3.5 min on 16 vCPUs (Intel Xeon).", "Our DFT code, r²SCAN+U+rVV10 single point (60 atoms, 72 k-points, spin-polarised): 3.1 min on 16 vCPUs (Intel Xeon).", "Together these used 1.8 vCPU-hours."]}}